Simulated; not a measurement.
{"formula": "AgGaS2", "space_group": "I-42d", "property": "the elastic constants, and the bulk, shear and Young's moduli, in a hybrid", "method": {"name": "small strains in a hybrid, starting from the crystal as relaxed in B3LYP", "program": "dft", "run_in": "B3LYP", "as_run": ["The DFT code strained the relaxed crystal in B3LYP. Its stresses are corrected for a coarse k-mesh by runs of r²SCAN."], "in_general": "The crystal is strained slightly along each independent direction, in the hybrid that relaxed it and its own magnetic order. Each cell's atoms are relaxed on a coarse k-mesh, and r²SCAN's change of stress on a fine one corrects for that, except in a magnetic or correlated insulator, or where a strain nearly closes r²SCAN's gap. The moduli are Hill's means at 0 K. The DFT code relaxes the crystal and each strained cell's atoms, and gives the stresses. Our own scripts combine them and fit the constants."}, "notes": ["The DFT code strained the relaxed crystal in B3LYP. Its stresses are corrected for a coarse k-mesh by runs of r²SCAN."], "structure": {"cell": {"a": 5.863, "c": 10.644}, "sites": [["Ag", "4a", 0, 0, 0], ["Ga", "4b", 0, 0, 0.5], ["S", "8d", 0.2936, 0.25, 0.125]], "relaxed_in": "B3LYP", "starting_structure": "a measured one from the Crystallography Open Database"}, "values": {"bulk_modulus_in_GPa": 57, "shear_modulus_in_GPa": 23, "Young's_modulus_in_GPa": 61}, "notes_on_the_results": {"notes": ["Elastic constants in GPa (atoms relaxed under strains of about 1%, x along a and y in the plane of a and b): C₁₁ = 79.6, C₁₂ = 46.3, C₁₃ = 47.6, C₃₃ = 72.8, C₄₄ = 30.7, C₆₆ = 32.3.", "A polycrystal, by Hill's mean: bulk modulus 57.2 GPa, shear modulus 23.3 GPa, Young's modulus 61.5 GPa, Poisson's ratio 0.32.", "Held at the hybrid's lattice and not its own, and with its atoms relaxed, r²SCAN gives a bulk modulus of 50.4 GPa and a shear modulus of 22.5 GPa."]}, "run_times": {"this_calculation": ["r²SCAN relaxation in a fixed cell for the elastic constants, 3 runs (8 atoms, 5×5×5 k-mesh): from 21 s (3 steps) to 41 s (5 steps) on 4 vCPUs (AMD EPYC), summing to 1.7 min.", "r²SCAN relaxation in a fixed cell for the elastic constants, 2 runs (8 atoms, 5×5×5 k-mesh): 18 s (6 steps) and 20 s (7 steps) on 16 vCPUs (AMD EPYC).", "B3LYP relaxation in a fixed cell for the elastic constants, 4 runs (8 atoms, 32 k-points): from 47 s (2 steps) to 2.8 min (4 steps) on 16 vCPUs, summing to 6.4 min.", "r²SCAN single point for the elastic constants, 8 runs (8 atoms): from 4 s (32 k-points) to 9 s (5×5×5 k-mesh) on 4 vCPUs (AMD EPYC), summing to 48 s.", "Together these used 2.1 vCPU-hours."]}}